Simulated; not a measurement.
{"formula": "Hf3GaC", "space_group": "Cmcm", "property": "orbital make-up of the electronic states", "method": {"name": "r²SCAN, with Löwdin's projections of the states", "program": "our DFT code", "known_error": "In our tests on 61 crystals, our DFT code and VASP agreed within 0.05 eV on a centre and 1 point on a share nine times in ten, but another choice of orbitals often changes a share by 10 to 60% of itself, and typically moves a centre by 0.1 eV, or by 0.3 for an early metal's d and 0.7 for a metal's p."}, "notes": ["Our DFT code projects the states on free atoms' orbitals, made orthogonal by Löwdin's method, and our own script averages over energy, so counts and shares are approximate.", "A shell's centre is the mean energy of the middle 80% of its filled states, over all its element's atoms, and its marks are the means around their 10% and 90% points. Its count includes its share of the bonds, so a formally empty shell has one too.", "Energies are from the Fermi level, and states are counted down to −17 eV. A shell may have gaps between its marks, so its centre is a mean and needn't be a level. Weight in a distant band can pull a mark far out, and the centre too.", "Densities of states are of both spins, and are converged to about 5%, except beside narrow peaks and in dips. Those at the Fermi level are averaged over about 0.1 eV, so beside a steep edge they take in its tail.", "The rest of the states lies in shells that aren't named, such as most elements' outer s, or in no orbital, as between the atoms. Most metals' empty p shells aren't projected on, so their neighbours' counts and shares take in part of that weight.", "These states are calculated without spin–orbit coupling, which would split Hf 5d."], "structure": {"cell": {"a": 3.366, "b": 11.342, "c": 8.88}, "sites": [["Hf", "4c", 0, 0.0477, 0.25], ["Hf", "8f", 0, 0.371, 0.046], ["Ga", "4c", 0, 0.748, 0.25], ["C", "4a", 0, 0, 0]], "relaxed_in": "r²SCAN", "starting_structure": "a calculated one, made by putting other elements into a structure from the Materials Project or the Crystallography Open Database and relaxing it with the learned potential PET-OMat"}, "values": {"filled_shells": {"Hf 5d": {"electrons_per_atom": 2.9, "centre_eV": -2.33, "lower_mark_eV": null, "upper_mark_eV": -0.4}, "Ga 4s": {"electrons_per_atom": 1.1, "centre_eV": -6.74, "lower_mark_eV": -8.0, "upper_mark_eV": -3.4}, "Ga 4p": {"electrons_per_atom": 2.5, "centre_eV": -2.31, "lower_mark_eV": -5.4, "upper_mark_eV": -0.9}, "C 2p": {"electrons_per_atom": 3.3, "centre_eV": -3.5, "lower_mark_eV": -5.1, "upper_mark_eV": -1.9}}, "states_at_the_fermi_level_per_eV_per_atom": 0.47, "mean_states_per_eV_per_atom_in_ranges_from_the_fermi_level": {"−1.5 to 0 eV": 0.62, "−0.3 to 0 eV": 0.51, "0 to 0.3 eV": 0.48, "0 to 1.5 eV": 0.43}, "shares_at_the_fermi_level_percent": {"Hf 5d": 83, "Ga 4p": 8, "C 2p": 3, "Ga 4s": 1, "the rest": 5}, "states_at_the_fermi_level_per_eV_per_atom_of_its_element": {"Hf 5d": 0.65, "Ga 4s": 0.016, "Ga 4p": 0.19, "C 2p": 0.068}}, "ground_state": {"method": "r²SCAN", "program": "our DFT code", "energy_above_hull_meV_per_atom": 0, "magnetic_order": "none"}, "notes_on_the_results": {"notes": ["Part of Hf 5d lies far down, among the s bands, which pull its lower mark down to −6.9 eV, so that isn't given as a value.", "Within 1.5 eV of the Fermi level the density of states, per eV and atom and averaged over about 0.1 eV, is highest (0.82) at −1.25 eV. Within 1.5 eV of the Fermi level it is lowest (0.35) at the upper end of that range."]}, "run_times": {"this_property": ["Our DFT code, r²SCAN single point with density of states (10 atoms, 484 k-points, 3,200-point k-mesh for the density of states): 52 s on 16 vCPUs (AMD EPYC)."]}}